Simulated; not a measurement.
{"material": "amorphous Ge₅Te₇₆Se₁₉", "nominal_atomic_percent": {"Ge": 5.0, "Se": 19.0, "Te": 76.0}, "how_its_cells_were_made": "A learned potential (a NEP) cooled 6 melts of about 100 atoms (starting temperature 1200 K) at 0.7 K/ps, under 0.3 GPa, and another, PET-MAD, annealed them. VASP, in r²SCAN+rVV10 without spin, then relaxed each glass's atoms and volume at 0 K. The melts were cooled under a load, which was chosen to bring six trial glasses near their measured densities. So fast a quench leaves more disorder than a real glass has, and the composition may really crystallise or unmix.", "cell": "Number 3 of 6. One cell's values scatter about the glass's.", "atoms_in_the_cell": {"Ge": 5, "Se": 19, "Te": 76}, "structure": {"method": "A learned potential's quench, last relaxed in r²SCAN+rVV10 by our DFT code.", "cubic_cell_side_angstrom": 15.212, "positions_angstrom": {"Ge": [[4.57, 4.27, 12.86], [3.59, 0.47, 13.52], [9.5, 1.24, 0.54], [6.79, 0.13, 14.71], [8.56, 2.38, 3.97]], "Se": [[6.69, 5.26, 12.47], [11.32, 5.28, 9.63], [4.64, 0.34, 0.45], [4.17, 13.63, 12.43], [8.37, 14.4, 1.01], [3.06, 5.45, 11.42], [9.78, 4.84, 15.09], [13.54, 3.37, 1.43], [7.72, 2.32, 14.55], [6.51, 3.1, 2.9], [6.85, 10.07, 6.75], [5.29, 4.56, 8.57], [9.63, 10.65, 2.19], [1.81, 2.07, 2.53], [9.31, 1.88, 8.75], [10.4, 2.39, 2.43], [1.33, 0.5, 14.02], [4.64, 2.02, 12.03], [11.32, 1.04, 14.2]], "Te": [[6.75, 14.04, 12.4], [5.04, 13.51, 6.16], [14.15, 4.91, 11.13], [14.5, 6.3, 6.42], [9.99, 12.28, 6.31], [1.54, 9.93, 0.15], [11.66, 2.99, 8.75], [9.13, 4.35, 5.61], [7.26, 10.94, 9.53], [1.2, 4.02, 12.48], [0.99, 13.48, 1.65], [5.72, 4.39, 4.98], [14.68, 1.89, 5.84], [14.93, 0.18, 11.34], [2.1, 9.12, 12.71], [12.07, 13.87, 2.43], [13.07, 14.81, 9.38], [14.4, 10.92, 11.39], [8.06, 10.84, 12.38], [6.29, 9.86, 1.18], [1.47, 12.84, 8.45], [4.01, 11.7, 9.13], [9.08, 8.37, 11.46], [7.42, 5.0, 9.9], [2.54, 0.14, 9.05], [10.94, 14.85, 5.76], [3.47, 8.04, 6.47], [3.91, 4.43, 0.19], [4.83, 9.67, 12.95], [14.16, 14.55, 6.79], [11.95, 12.17, 11.46], [8.06, 6.87, 2.66], [8.65, 2.31, 11.17], [10.83, 11.98, 14.02], [12.61, 11.02, 7.32], [14.01, 9.56, 0.16], [14.03, 4.7, 3.57], [1.04, 5.51, 15.06], [3.51, 12.14, 2.78], [13.27, 12.87, 0.09], [9.97, 7.47, 7.62], [10.83, 6.76, 2.03], [11.82, 8.1, 4.31], [11.75, 11.26, 3.48], [6.12, 7.66, 7.23], [15.12, 9.85, 8.11], [9.29, 8.97, 5.4], [4.73, 7.42, 0.59], [4.3, 7.53, 3.63], [15.04, 12.66, 4.01], [10.53, 5.06, 12.67], [15.04, 3.46, 8.89], [8.73, 13.22, 8.74], [0.71, 6.62, 2.59], [5.25, 14.61, 8.7], [11.59, 7.64, 12.75], [5.09, 0.52, 4.47], [8.19, 0.07, 5.09], [2.16, 11.81, 5.3], [1.55, 5.3, 7.74], [10.94, 9.57, 9.2], [2.22, 1.43, 5.01], [10.0, 0.02, 12.28], [7.48, 6.35, 15.18], [2.87, 5.13, 3.67], [10.58, 9.22, 0.23], [5.76, 10.53, 3.87], [5.44, 2.4, 6.92], [0.6, 13.04, 12.63], [5.37, 8.26, 10.31], [4.75, 11.83, 15.07], [0.36, 8.71, 5.57], [11.71, 3.3, 5.83], [14.73, 1.1, 1.95], [13.58, 6.71, 15.03], [2.86, 9.11, 9.47]]}}, "density": {"method": "The volume that VASP's r²SCAN+rVV10 gave after the learned potential's quench.", "known_error": "It was about 4% under the measured density in 32 chalcogenide glasses and films.", "g_per_cm3": 5.45}, "thermal_conductivity": {"method": "Calculated by the harmonic theory of Allen and Feldman, in r²SCAN+rVV10 without spin, by our plane-wave PAW DFT code. That relaxed the cell's atoms again at its volume, to 0.003 eV/Å, and found its force constants by perturbation theory, at 300 eV and Γ. They were interpolated to 4×4×4 wavevectors. The long-ranged forces of the Born charges are left out in this cell, where the filled and empty levels at that k-point, which may be a defect's, lie within 0.5 eV, and the levels there are smeared by 0.05 eV. A mode's diffusivity sums its couplings to the others by the heat flux, and we gave that sum's delta function a Gaussian's standard deviation of 0.27 meV, which is four spacings of the lower half of the modes. The modes have Bose–Einstein statistics, and the structure is frozen at every temperature. Anharmonicity, the long free paths of sound waves, any electrons' heat and a film's interfaces are left out.", "known_error": "It usually reads low, and it failed its check on changes. For about 35 chalcogenide glasses and films at room temperature, it gave a median of about 0.75 of the measured value, and 0.6 to 1.15 for eight in ten. Most bulk selenides read about 0.7, as did Ge₂Sb₂Te₅, the best-measured film, while one laboratory's films and two Te-rich glasses mostly read high. It followed the changes among bulk Ge–Ga–Se glasses, but among like tellurides it did worse than assuming none. Other temperatures are unchecked, and many such glasses soften or crystallise below 600 K.", "at_300_k_w_per_m_k": 0.14, "along_x_y_and_z_at_300_k_w_per_m_k": [0.151, 0.116, 0.152], "by_temperature_w_per_m_k": {"100 K": 0.133, "150 K": 0.137, "200 K": 0.138, "250 K": 0.139, "300 K": 0.14, "400 K": 0.14, "500 K": 0.14, "600 K": 0.14}}, "run_times": ["r²SCAN+rVV10 relaxation, perturbation theory and Allen–Feldman sums in our DFT code (100 atoms): 3,818 s on 16 vCPUs (AMD EPYC)."]}